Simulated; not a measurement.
{"material": "amorphous SiO₂/largely crystalline HfO₂ with an oxide layer of 75% Ra and 25% Ta", "family": "dipole layers between amorphous silica and largely crystalline hafnia", "design": {"dopant": "Ra", "codopant": "Ta", "share": 25}, "added_cations_1e14_per_cm2": {"Ra": 5.44, "Ta": 1.81}, "method": "Learned potentials made this structure. NEP89 quenched the two films, and PET-MAD relaxed them, and then, with every mass set to 25 u, melted the middle of the stack at 5000 K, held it at 3200 K for 4.5 ps, cooled it to 1400 K in 9 ps and then to 100 K, and relaxed it. r²SCAN at 500 eV (PAW, Γ point, dipole correction) then relaxed it for up to 12 steps, towards 0.12 eV/Å. Atoms tagged 0 stayed where the potentials put them, and those tagged 2 moved as one body. The undoped stacks' and crystalline oxides' values were calculated beforehand in the DFT code, with the same PAW files. A threshold shift is the vacuum step of a blank, which is the same stack with a layer of HfO₂, less this stack's.", "check_against_measurements": "This method missed its check: for six elements, differences between mean shifts were 0.32 V off, where 0.25 was allowed and predicting no change gives 0.44. That supports a large change's direction, and not its size. The other quantities are unchecked. No measured shift was compared for Ra.", "limits": "There is no silicon channel, gate metal or fixed charge, and the layer was put at the interface by hand. The potentials have no explicit long-range electrostatics. PET-MAD's energies favour large dipoles more than r²SCAN's do, so it probably exaggerates differences between layers. The slab's free faces can set its gap. The melt's height is fixed by an assumed volume for each oxide, which the added thickness mostly repeats.", "note": "This is one small glass. Its step scatters from glass to glass by 0.6 to 1.2 V, depending on the layer, so only the mean of many is a prediction. A state's shares are as the DFT code divides it among the atoms, and another division would give other shares.", "zero_of_the_shifts": "The blank only adds HfO₂ to HfO₂, which should shift nothing, yet its vacuum step lies 0.26 ± 0.05 V from that of the stack with no layer, for an unknown cause. So the zero of these shifts is unsure by about that much, and those from the blank were mostly more negative than the measured ones.", "threshold_shift_of_all_cells_V": {"mean": -0.951, "standard_error": 0.089, "cells": 128, "mean_from_the_stack_with_no_layer": -0.686}, "r2SCAN": {"vacuum_step_hafnia_less_silica_eV": -0.905, "slab_gap_eV": 3.992, "highest_filled_state_shares": {"Si": 0.0, "O": 0.95, "Hf": 0.04, "Ra": 0.01, "Ta": 0.0}, "lowest_empty_state_shares": {"Si": 0.02, "O": 0.55, "Hf": 0.16, "Ra": 0.26, "Ta": 0.01}, "threshold_shift_V": -0.696, "largest_force_left_eV_per_angstrom": 0.095, "dopants": {"Ra": {"effective_coordination_number": 5.2, "oxygen_bond_angstrom": 2.754, "share_of_its_oxygens_on_Si": 0.26, "share_of_its_oxygens_on_Hf": 0.57}, "Ta": {"effective_coordination_number": 4.61, "oxygen_bond_angstrom": 1.935, "share_of_its_oxygens_on_Si": 0.0, "share_of_its_oxygens_on_Hf": 0.6}}, "Si_O_Si_bridges": 45, "oxygens_on_one_Si": 5, "O_O_bonds": 0}, "structure_from_the_learned_potentials": {"cell_angstrom": [10.5, 10.5, 30.0], "elements": "Si Si Si Si O Si O O O O O O O O Si O Si O O O O Si Si O Si O Si Si O Si O Si O O Si O O Si Si O Si O O O Si O Si O O O O O O O O Si O O O Si O O O O O O Si O O O Si O O O O Hf Hf Hf O O Hf O Hf O Hf O O Hf O O Hf Hf O O Hf Hf O O Hf Hf O O O O Hf O O Hf O Hf O O Hf O O O O O O O Hf O O O O Hf Hf O O O O O Hf Hf O O O O O O O O Hf Hf O Ra O Ra Ta O Ra O O O O O O Ra O Ra O Ra Ta", "tags": "1011010101001010100110011001000000101001000111001101111100101101010111101222222221111221111221211111112211122121212122121112112122111222121222221111111111111111111", "positions_angstrom": [[5.092, 10.357, 11.793], [0.029, 0.477, 6.227], [6.324, 2.496, 11.684], [1.259, 0.985, 9.785], [0.359, 4.674, 5.588], [9.243, 2.628, 11.016], [9.82, 3.483, 7.61], [7.861, 1.531, 11.462], [0.684, 6.24, 7.798], [6.617, 9.706, 11.858], [0.181, 1.954, 5.576], [3.672, 9.9, 7.879], [0.214, 7.288, 10.1], [10.15, 7.222, 5.599], [4.683, 3.863, 9.502], [7.643, 7.976, 5.677], [10.414, 5.955, 9.179], [6.54, 6.491, 7.475], [8.519, 3.264, 5.307], [4.641, 10.176, 10.268], [1.182, 0.217, 13.381], [5.299, 6.483, 8.487], [2.772, 0.63, 7.278], [6.508, 3.687, 12.662], [8.069, 10.321, 11.417], [7.267, 3.893, 7.529], [9.726, 9.904, 8.748], [1.697, 7.665, 10.677], [4.418, 3.445, 7.978], [9.18, 8.419, 6.103], [9.658, 9.838, 5.428], [4.358, 3.107, 6.408], [4.987, 6.878, 5.396], [2.139, 1.494, 8.506], [2.031, 4.726, 11.002], [1.559, 10.446, 6.436], [3.761, 9.88, 12.696], [0.732, 6.16, 6.168], [6.57, 6.749, 5.886], [5.23, 7.978, 9.106], [3.713, 6.039, 6.059], [9.44, 8.628, 7.722], [3.912, 6.239, 7.663], [5.669, 2.799, 10.227], [4.073, 9.092, 9.205], [2.442, 6.318, 11.173], [8.556, 4.02, 8.484], [9.779, 0.637, 7.672], [5.338, 1.355, 12.311], [1.558, 8.682, 11.941], [2.232, 6.563, 5.666], [10.486, 1.828, 10.332], [5.406, 5.331, 9.612], [9.241, 9.972, 12.457], [8.349, 3.219, 9.823], [10.022, 10.454, 13.848], [7.074, 5.351, 5.236], [8.817, 5.601, 8.807], [9.546, 3.538, 12.209], [9.993, 3.36, 5.999], [0.686, 4.76, 10.022], [2.251, 0.74, 11.041], [3.708, 4.437, 5.711], [0.653, 9.994, 9.482], [3.584, 1.677, 6.319], [2.001, 4.138, 12.47], [7.146, 3.866, 5.905], [3.244, 3.961, 10.222], [2.718, 8.37, 9.669], [8.543, 9.996, 9.894], [2.178, 10.151, 12.216], [5.812, 2.971, 5.674], [1.24, 4.53, 17.367], [0.81, 6.625, 24.711], [7.813, 6.625, 24.704], [4.313, 0.006, 23.233], [6.062, 2.671, 24.334], [7.812, 0.008, 23.235], [6.062, 4.141, 22.941], [9.564, 6.67, 22.748], [9.561, 2.67, 24.34], [7.857, 5.536, 21.061], [6.109, 1.649, 20.594], [1.49, 6.86, 15.86], [0.759, 9.474, 19.521], [6.064, 6.669, 22.748], [9.563, 4.142, 22.95], [4.407, 4.244, 19.431], [4.396, 5.025, 17.36], [4.315, 5.53, 21.144], [7.906, 9.489, 19.422], [7.813, 5.256, 23.231], [7.808, 3.818, 24.761], [0.735, 5.541, 21.051], [0.813, 5.258, 23.236], [2.582, 6.227, 17.34], [0.899, 2.741, 20.567], [7.872, 0.229, 21.099], [0.668, 4.312, 19.277], [2.668, 1.539, 20.571], [6.11, 3.121, 19.043], [9.441, 3.097, 18.921], [2.559, 1.422, 22.751], [2.561, 9.394, 22.95], [9.571, 1.704, 20.639], [0.759, 0.264, 21.128], [2.212, 0.247, 19.033], [0.81, 0.008, 23.237], [6.064, 1.418, 22.751], [5.94, 6.978, 20.766], [2.558, 6.672, 22.753], [9.58, 5.627, 19.092], [4.312, 5.257, 23.232], [6.612, 0.447, 18.908], [4.314, 6.623, 24.706], [0.849, 1.75, 16.535], [9.561, 9.393, 22.945], [4.313, 3.816, 24.759], [4.372, 0.33, 20.989], [6.063, 9.39, 22.944], [7.778, 4.364, 19.342], [7.844, 2.786, 20.847], [7.695, 8.057, 20.792], [0.812, 1.376, 24.712], [2.589, 5.397, 19.321], [9.56, 6.9, 20.666], [2.562, 2.67, 24.337], [3.585, 0.928, 16.458], [7.811, 9.067, 24.761], [0.809, 9.068, 24.762], [0.824, 8.081, 20.972], [5.972, 5.708, 19.256], [2.543, 6.926, 20.654], [2.561, 7.921, 24.338], [4.313, 9.065, 24.76], [0.812, 3.818, 24.764], [9.586, 8.293, 18.995], [7.812, 1.376, 24.71], [4.279, 7.992, 20.411], [4.311, 1.374, 24.706], [2.562, 4.143, 22.948], [9.562, 1.421, 22.754], [6.063, 7.919, 24.334], [9.561, 7.92, 24.334], [7.485, 5.106, 17.398], [9.377, 7.085, 16.528], [4.21, 7.465, 16.891], [2.349, 9.254, 15.399], [2.541, 2.4, 16.817], [6.8, 8.042, 18.053], [4.462, 9.69, 18.294], [9.445, 1.355, 14.321], [2.908, 3.471, 15.363], [6.35, 6.448, 15.421], [4.327, 2.809, 20.854], [10.096, 9.33, 14.998], [9.574, 0.278, 19.083], [4.574, 4.871, 13.837], [2.965, 2.811, 18.723], [8.723, 1.563, 16.794], [1.981, 7.84, 18.657], [0.346, 3.683, 14.256], [5.931, 6.393, 17.174]]}, "structure_after_r2SCAN": {"cell_angstrom": [10.5, 10.5, 30.0], "elements": "Si Si Si Si O Si O O O O O O O O Si O Si O O O O Si Si O Si O Si Si O Si O Si O O Si O O Si Si O Si O O O Si O Si O O O O O O O O Si O O O Si O O O O O O Si O O O Si O O O O Hf Hf Hf O O Hf O Hf O Hf O O Hf O O Hf Hf O O Hf Hf O O Hf Hf O O O O Hf O O Hf O Hf O O Hf O O O O O O O Hf O O O O Hf Hf O O O O O Hf Hf O O O O O O O O Hf Hf O Ra O Ra Ta O Ra O O O O O O Ra O Ra O Ra Ta", "tags": "1011010101001010100110011001000000101001000111001101111100101101010111101222222221111221111221211111112211122121212122121112112122111222121222221111111111111111111", "positions_angstrom": [[5.079, 10.344, 11.8], [0.029, 0.477, 6.227], [6.331, 2.473, 11.624], [1.268, 0.968, 9.803], [0.359, 4.674, 5.588], [9.27, 2.619, 11.037], [9.82, 3.483, 7.61], [7.86, 1.503, 11.431], [0.684, 6.24, 7.798], [6.607, 9.689, 11.85], [0.181, 1.954, 5.576], [3.672, 9.9, 7.879], [0.217, 7.282, 10.092], [10.15, 7.222, 5.599], [4.686, 3.851, 9.502], [7.643, 7.976, 5.677], [10.423, 5.939, 9.191], [6.54, 6.491, 7.475], [8.519, 3.264, 5.307], [4.616, 10.167, 10.273], [1.179, 0.089, 13.471], [5.299, 6.483, 8.487], [2.772, 0.63, 7.278], [6.495, 3.699, 12.55], [8.067, 10.299, 11.416], [7.267, 3.893, 7.529], [9.726, 9.904, 8.748], [1.704, 7.646, 10.668], [4.418, 3.445, 7.978], [9.18, 8.419, 6.103], [9.658, 9.838, 5.428], [4.358, 3.107, 6.408], [4.987, 6.878, 5.396], [2.139, 1.494, 8.506], [2.058, 4.716, 11.019], [1.559, 10.446, 6.436], [3.775, 9.849, 12.713], [0.732, 6.16, 6.168], [6.57, 6.749, 5.886], [5.229, 7.979, 9.1], [3.713, 6.039, 6.059], [9.44, 8.628, 7.722], [3.912, 6.239, 7.663], [5.674, 2.748, 10.159], [4.064, 9.086, 9.208], [2.465, 6.307, 11.13], [8.556, 4.02, 8.484], [9.779, 0.637, 7.672], [5.339, 1.351, 12.276], [1.571, 8.644, 11.938], [2.232, 6.563, 5.666], [10.479, 1.806, 10.297], [5.421, 5.316, 9.589], [9.24, 9.907, 12.438], [8.384, 3.25, 9.849], [10.004, 10.303, 13.873], [7.074, 5.351, 5.236], [8.817, 5.601, 8.807], [9.621, 3.432, 12.282], [9.993, 3.36, 5.999], [0.693, 4.749, 10.039], [2.208, 0.701, 11.096], [3.708, 4.437, 5.711], [0.663, 9.982, 9.458], [3.584, 1.677, 6.319], [2.078, 4.147, 12.488], [7.146, 3.866, 5.905], [3.245, 3.944, 10.202], [2.708, 8.36, 9.643], [8.545, 9.977, 9.887], [2.179, 10.102, 12.281], [5.812, 2.971, 5.674], [1.541, 3.838, 17.451], [1.102, 5.865, 24.809], [8.105, 5.865, 24.802], [4.605, -0.754, 23.331], [6.354, 1.911, 24.432], [8.104, -0.752, 23.333], [6.354, 3.381, 23.039], [9.856, 5.91, 22.846], [9.853, 1.91, 24.438], [8.159, 4.772, 21.162], [6.369, 0.864, 20.675], [1.69, 6.314, 16.006], [1.035, 8.726, 19.626], [6.356, 5.909, 22.846], [9.855, 3.382, 23.048], [4.656, 3.489, 19.529], [4.673, 4.232, 17.469], [4.598, 4.779, 21.247], [8.186, 8.728, 19.544], [8.105, 4.496, 23.328], [8.1, 3.058, 24.859], [1.041, 4.77, 21.155], [1.105, 4.498, 23.334], [2.818, 5.618, 17.416], [1.174, 1.989, 20.746], [8.156, -0.542, 21.209], [1.017, 3.538, 19.402], [2.926, 0.782, 20.658], [6.376, 2.354, 19.174], [9.77, 2.336, 19.07], [2.851, 0.662, 22.849], [2.853, 8.634, 23.048], [9.858, 0.942, 20.72], [1.046, -0.503, 21.234], [2.464, -0.486, 19.117], [1.102, -0.752, 23.334], [6.356, 0.658, 22.848], [6.249, 6.233, 20.846], [2.85, 5.912, 22.85], [9.9, 4.857, 19.19], [4.604, 4.497, 23.33], [6.879, -0.339, 19.013], [4.606, 5.863, 24.804], [1.127, 1.114, 16.506], [9.853, 8.633, 23.042], [4.605, 3.056, 24.857], [4.643, -0.426, 21.093], [6.355, 8.63, 23.042], [8.078, 3.576, 19.469], [8.12, 2.002, 20.948], [8.006, 7.299, 20.934], [1.104, 0.616, 24.809], [2.882, 4.742, 19.4], [9.86, 6.131, 20.751], [2.854, 1.91, 24.434], [3.818, 0.444, 16.578], [8.103, 8.307, 24.859], [1.101, 8.308, 24.86], [1.116, 7.321, 21.077], [6.257, 4.907, 19.383], [2.864, 6.215, 20.762], [2.853, 7.161, 24.436], [4.605, 8.305, 24.858], [1.104, 3.058, 24.862], [9.866, 7.528, 19.098], [8.104, 0.615, 24.808], [4.592, 7.246, 20.501], [4.603, 0.614, 24.803], [2.854, 3.383, 23.045], [9.854, 0.661, 22.852], [6.355, 7.159, 24.432], [9.853, 7.159, 24.432], [7.773, 4.259, 17.535], [9.517, 6.255, 16.66], [4.514, 6.664, 16.948], [2.106, 9.025, 15.637], [2.742, 1.92, 16.857], [7.027, 7.214, 18.304], [4.701, 8.963, 18.266], [9.408, 1.179, 14.385], [3.101, 2.944, 15.357], [6.791, 5.794, 15.651], [4.578, 2.041, 20.932], [10.031, 9.149, 14.991], [9.848, -0.478, 19.177], [4.603, 4.614, 13.991], [3.067, 2.171, 18.88], [8.87, 0.968, 16.891], [2.288, 7.176, 18.754], [0.57, 3.323, 14.362], [6.195, 5.597, 17.34]]}, "run_times": ["melt and quench of 2 cells with the learned potential PET-MAD, 64 runs (163 atoms): 2,093 to 5,482 s each on 4 vCPUs (AMD EPYC, Intel Xeon).", "r²SCAN relaxation, 128 runs (163 atoms): 359 to 2,235 s each on 16 vCPUs (AMD EPYC, Intel Xeon).", "HSE06 single point, 4 runs (163 atoms): 521 to 1,198 s each on 16 vCPUs (AMD EPYC, Intel Xeon)."]}